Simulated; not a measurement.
{"material": "amorphous Hf₅₅La₃₉Ti₆ oxide", "family": "amorphous high-κ oxides", "design": {"base": "Hf", "second": "La", "second_percent": 39, "third": "Ti", "third_percent": 6, "fourth": null, "fourth_percent": 0, "nitrogen": 0}, "nominal_atomic_percent": {"Hf": 19.61, "La": 13.9, "O": 64.35, "Ti": 2.14}, "method": "One cell of this glass, which learned potentials quenched from the melt and DFT then relaxed. One cell's values scatter about the glass's. Springs kept the hot anions from pairing. So fast a quench leaves more disorder than a real glass has, and the composition may really crystallise or unmix. VASP then calculated the cells in r²SCAN+rVV10 at one k-point, without spin. A cell counts as relaxed if no force is over 0.15 eV/Å. A learned potential proposes how the ions follow a strain or a field, and directions in which it slides are pinned. That can leave one cell's modulus a fifth too high. The moduli are Voigt's averages, an upper bound. Neighbours are counted within 1.32 times the cation's usual distance to its three nearest anions, and their means are over the cations. The mean bond length averages each kind of bond's median. The formation energy is from the elements' crystals and molecules, whose runs had their own cutoff and k-meshes, with no correction. The electrons' responses are plain r²SCAN's. The spectrum is of independent electrons on a finer mesh, with the empty bands raised by HSE06's shift. Tauc's line is fitted where α is 30,000 to 200,000 per cm, and no gap is given where it ends well below the cells' lowest transitions. The index is at 633 nm, from ε∞ in a finite field, with that spectrum's dispersion.", "check_against_measurements": {"summary": "Against measurements on dense films and bulk glasses of oxides and oxynitrides, this method's mean error, and its root-mean-square error in a change, were: density 1% low and 5% (45 cases); Young's modulus 18% low and 21% (29 cases); index 1% high and 3% (34 cases); dielectric constant κ 3% low and 37% (76 cases); Tauc gap 13% low and 23% (31 cases, and 1 with no value). Over amorphous materials of all sorts, they were 1% high and 2% for 50 bond lengths, and 1% high and 13% for 53 coordination numbers. No formation energy or thermal conductivity was compared.", "properties": {"density": {"bar": "met", "least_change_taken_as_resolved": "12%"}, "Young's modulus": {"bar": "missed, with an error in a change of 21% (23% among films), against a bar of 11% and 64% for predicting no change", "least_change_taken_as_resolved": "26%"}, "refractive index": {"bar": "missed, with an error in a change of 4.1% among films, against a bar of 3.5% and 19% for predicting no change", "least_change_taken_as_resolved": "7%"}, "dielectric constant κ": {"bar": "missed, with an error in a change of 37% (45% among films), against a bar of 15% and 90% for predicting no change", "least_change_taken_as_resolved": "57%"}, "Tauc gap": {"bar": "missed, with an error in a change of 23%, against a bar of 9% and 39% for predicting no change", "least_change_taken_as_resolved": "26%"}, "mean bond length": {"bar": "missed, with an error in a change of 2.7% among films, against a bar of 2% and 22% for predicting no change", "least_change_taken_as_resolved": "4%"}, "mean coordination number": {"bar": "missed, with an error in a change of 13% (15% among films), against a bar of 10% and 69% for predicting no change", "least_change_taken_as_resolved": "17%"}}}, "known_limit": "In the comparison with measurements, five of nine films with much La or Zr had a calculated κ of 1.6 to 1.8 times the measured one, though two of LaLuO₃ had a third too little. So a rise in κ that comes from adding either may not be real.", "atoms_in_the_cell": {"Hf": 20, "La": 14, "O": 65, "Ti": 2}, "density_g_per_cm3": 7.82, "youngs_modulus_gpa": 115.34, "mean_coordination": 6.389, "mean_bond_length_angstrom": 2.263, "formation_energy_ev_per_atom": -3.74, "static_dielectric_constant": 22.653, "refractive_index": 2.082, "tauc_gap_ev": 4.745, "bulk_modulus_gpa": 110.591, "shear_modulus_gpa": 43.486, "electronic_dielectric_constant": 4.204, "hse06_gap_between_levels_at_gamma_ev": 4.529, "failures": [], "structure_from_the_learned_potential": {"cubic_cell_side_angstrom": 11.229, "positions_angstrom": {"Hf": [[1.536, 6.234, 3.039], [8.703, 10.499, 10.386], [4.595, 8.619, 3.171], [7.133, 4.6, 7.136], [4.719, 7.28, 7.01], [11.122, 8.255, 9.956], [6.538, 7.19, 9.889], [3.313, 7.421, 10.56], [7.068, 1.59, 5.107], [5.454, 10.167, 0.163], [6.79, 1.802, 8.701], [9.83, 2.964, 6.095], [4.12, 0.798, 3.798], [10.025, 0.036, 7.512], [9.384, 1.163, 1.611], [1.582, 1.746, 6.743], [6.95, 6.863, 4.534], [8.281, 3.814, 3.081], [10.143, 5.96, 4.786], [1.054, 5.146, 0.013]], "La": [[1.659, 10.368, 1.671], [3.59, 3.656, 9.316], [9.983, 9.767, 4.559], [0.579, 1.888, 10.228], [2.046, 8.938, 5.618], [4.622, 5.25, 1.654], [2.461, 10.29, 8.986], [8.921, 4.616, 10.297], [6.178, 2.265, 0.832], [1.104, 2.836, 3.177], [3.852, 4.123, 5.431], [9.009, 7.594, 1.667], [6.378, 9.984, 6.762], [0.984, 5.848, 7.518]], "O": [[2.076, 3.393, 11.168], [8.433, 5.815, 3.388], [8.915, 9.564, 6.786], [7.319, 5.552, 8.833], [7.563, 0.109, 0.736], [7.901, 1.668, 3.108], [8.159, 0.222, 8.622], [9.135, 3.202, 1.368], [6.918, 7.946, 7.82], [2.23, 3.724, 7.093], [5.577, 0.655, 10.116], [2.874, 7.699, 3.569], [4.677, 6.738, 8.931], [4.259, 9.264, 10.058], [0.032, 1.115, 2.035], [9.022, 10.534, 2.605], [3.829, 10.129, 4.327], [4.914, 3.849, 11.072], [7.79, 3.519, 5.228], [2.302, 5.818, 9.694], [5.111, 7.056, 0.16], [2.508, 6.414, 1.027], [7.49, 2.753, 10.264], [8.228, 8.293, 4.101], [6.207, 1.018, 6.826], [2.41, 1.446, 8.573], [3.052, 6.521, 6.396], [10.879, 7.156, 3.186], [0.862, 9.827, 3.922], [2.964, 1.676, 5.293], [6.472, 4.058, 2.352], [1.203, 8.169, 8.321], [1.662, 8.653, 10.876], [2.757, 1.189, 2.516], [5.611, 6.827, 3.063], [5.716, 5.634, 5.969], [4.014, 9.17, 7.167], [1.811, 0.12, 10.898], [7.024, 9.184, 10.422], [7.806, 6.447, 0.058], [10.493, 7.607, 6.034], [6.462, 9.189, 1.999], [5.607, 3.431, 7.845], [10.305, 4.8, 6.657], [11.124, 4.224, 9.824], [5.609, 8.237, 5.238], [5.343, 2.326, 4.366], [9.839, 9.155, 0.14], [9.76, 0.907, 10.918], [3.922, 9.425, 1.449], [10.067, 3.909, 4.159], [9.709, 7.276, 8.701], [0.276, 2.195, 5.282], [0.562, 4.79, 1.947], [10.792, 6.621, 11.144], [10.832, 1.899, 7.776], [8.264, 6.245, 6.091], [8.268, 3.014, 7.69], [10.465, 10.176, 9.15], [9.015, 0.927, 5.836], [2.951, 4.637, 3.374], [5.431, 0.341, 2.096], [0.929, 5.656, 4.874], [6.638, 10.903, 4.448], [0.74, 10.909, 6.788]], "Ti": [[7.132, 10.717, 2.647], [8.938, 7.72, 7.182]]}}, "structure_relaxed_by_dft": {"cubic_cell_side_angstrom": 11.219, "positions_angstrom": {"Hf": [[1.533, 6.225, 3.035], [8.693, 10.482, 10.365], [4.606, 8.611, 3.178], [7.129, 4.589, 7.134], [4.728, 7.282, 7.01], [11.103, 8.248, 9.98], [6.531, 7.187, 9.876], [3.301, 7.413, 10.547], [7.063, 1.596, 5.091], [5.454, 10.156, 0.175], [6.786, 1.801, 8.697], [9.824, 2.963, 6.096], [4.135, 0.796, 3.802], [10.004, 0.031, 7.505], [9.373, 1.175, 1.588], [1.573, 1.732, 6.72], [6.941, 6.849, 4.537], [8.277, 3.816, 3.076], [10.144, 5.952, 4.781], [1.06, 5.123, 0.021]], "La": [[1.673, 10.358, 1.669], [3.572, 3.6, 9.31], [9.97, 9.761, 4.565], [0.565, 1.867, 10.215], [2.046, 8.908, 5.602], [4.621, 5.26, 1.651], [2.456, 10.267, 8.973], [8.917, 4.617, 10.284], [6.166, 2.262, 0.831], [1.136, 2.812, 3.151], [3.832, 4.133, 5.438], [8.97, 7.604, 1.676], [6.364, 9.988, 6.747], [0.983, 5.833, 7.531]], "O": [[2.044, 3.361, 11.199], [8.418, 5.819, 3.394], [8.898, 9.552, 6.782], [7.312, 5.561, 8.82], [7.566, 0.093, 0.737], [7.904, 1.681, 3.106], [8.144, 0.214, 8.603], [9.125, 3.213, 1.353], [6.9, 7.944, 7.812], [2.218, 3.705, 7.099], [5.584, 0.667, 10.095], [2.883, 7.685, 3.555], [4.673, 6.742, 8.928], [4.255, 9.262, 10.056], [0.044, 1.129, 1.972], [9.029, 10.547, 2.611], [3.823, 10.118, 4.33], [4.887, 3.853, 11.071], [7.787, 3.52, 5.236], [2.32, 5.773, 9.693], [5.101, 7.067, 0.164], [2.488, 6.413, 1.028], [7.481, 2.762, 10.259], [8.188, 8.315, 4.087], [6.201, 1.033, 6.816], [2.399, 1.429, 8.556], [3.056, 6.508, 6.411], [10.862, 7.141, 3.18], [0.854, 9.797, 3.899], [2.954, 1.685, 5.263], [6.468, 4.056, 2.338], [1.232, 8.151, 8.353], [1.656, 8.645, 10.895], [2.785, 1.185, 2.502], [5.623, 6.826, 3.052], [5.718, 5.63, 5.965], [4.017, 9.169, 7.164], [1.788, 0.109, 10.879], [7.025, 9.172, 10.411], [7.803, 6.453, 0.054], [10.487, 7.611, 6.034], [6.463, 9.173, 1.982], [5.599, 3.434, 7.855], [10.286, 4.801, 6.661], [11.126, 4.227, 9.796], [5.597, 8.23, 5.228], [5.343, 2.342, 4.359], [9.847, 9.169, 0.164], [9.726, 0.919, 10.879], [3.927, 9.423, 1.455], [10.051, 3.919, 4.165], [9.719, 7.27, 8.701], [0.281, 2.202, 5.257], [0.558, 4.773, 1.959], [10.783, 6.604, 11.144], [10.819, 1.89, 7.753], [8.26, 6.245, 6.088], [8.27, 3.015, 7.696], [10.446, 10.148, 9.136], [9.007, 0.927, 5.823], [2.952, 4.636, 3.366], [5.434, 0.328, 2.084], [0.941, 5.662, 4.885], [6.598, 10.906, 4.438], [0.726, 10.882, 6.759]], "Ti": [[7.142, 10.692, 2.65], [8.94, 7.709, 7.179]]}}, "run_times": ["melt and quench on the learned potential PET-MAD-S 1.6 (with VASP's single points, to correct its pressure), 6 runs (98 to 101 atoms): 5,524 to 7,568 s each on 4 vCPUs (AMD EPYC).", "r²SCAN+rVV10 relaxation in VASP, 6 runs (98 to 101 atoms): 550 to 1,043 s each on 16 vCPUs (AMD EPYC, Intel Xeon).", "r²SCAN response to a field in VASP, 4 runs (98 to 101 atoms): 1,233 to 2,279 s each on 16 vCPUs (AMD EPYC, Intel Xeon).", "r²SCAN+rVV10 force constants in VASP, 4 runs (98 to 101 atoms): 999 to 1,379 s each on 16 vCPUs (AMD EPYC, Intel Xeon).", "r²SCAN+rVV10 elastic constants in VASP, 6 runs (98 to 101 atoms): 1,649 to 2,987 s each on 16 vCPUs (AMD EPYC, Intel Xeon).", "HSE06 levels in VASP, 4 runs (98 to 101 atoms): 415 to 613 s each on 16 vCPUs (AMD EPYC, Intel Xeon).", "r²SCAN optical spectrum in VASP, 4 runs (98 to 101 atoms): 654 to 1,515 s each on 16 vCPUs (AMD EPYC, Intel Xeon)."]}